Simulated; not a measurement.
{"formula": "ScPd3", "space_group": "Pm-3m", "property": "electric field gradients and quadrupole couplings", "method": {"name": "r²SCAN", "program": "dft", "known_error": "In our tests on 74 crystals, 83 quadrupole couplings of various elements lay typically 10% from the measured ones, and within 25% four times in five, though small ones can be far off."}, "notes": ["The gradients are for atoms at rest. Vzz is the tensor's principal value of largest size."], "values": {"sites": {"Sc": {"Vzz_1e21_V_per_m2": 0.0}, "Pd": {"Vzz_1e21_V_per_m2": null}}}, "structure": {"cell": {"a": 3.974}, "sites": [["Sc", "1a", 0, 0, 0], ["Pd", "3c", 0, 0.5, 0.5]], "relaxed_in": "r²SCAN", "starting_structure": "a measured one from the Crystallography Open Database"}, "ground_state": {"method": "r²SCAN", "program": "dft", "energy_above_hull_meV_per_atom": 0, "magnetic_order": "none"}, "notes_on_the_results": {"notes": ["In 10²¹ V/m², Vzz comes out as −8.25 (asymmetry 0.00) at Pd. That isn't given as a value, since it's what is left of large parts that cancel, on which our codes have disagreed."]}, "run_times": {"this_property": ["r²SCAN single point with electric field gradients, 2 runs (4 atoms): 10 s (6,912 k-points) and 14 s (16,384 k-points) on 4 vCPUs."]}}